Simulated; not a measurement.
{"formula": "Sc2TeSe2", "space_group": "Immm", "property": "spin–orbit splittings at the band edges", "method": {"name": "r²SCAN with spin–orbit coupling", "program": "dft", "known_error": "In our tests on 11 semiconductors with no atom heavier than tellurium, r²SCAN's split-off energies were typically 5% under the measured ones (in Carrier and Wei, arXiv:cond-mat/0403409), while its gaps are usually too narrow, and its spin splittings have had only one test against measurement (Sakano et al., arXiv:1205.3005)."}, "notes": ["The bands, and so the gap, were made self-consistent with spin–orbit coupling, with no atom moved.", "The crystal has an inversion, which with time reversal keeps every level twofold, so no band's spins are split.", "Coordinates of k are in the reciprocal axes of the conventional cell.", "The remaining notes are on the crystal's structure and ground state.", "Without spin–orbit coupling, a narrow gap in r²SCAN+rVV10 of a compound of Sb, Te, Hg or Tl can be too wide as well as too narrow.", "With spin–orbit coupling a gap in r²SCAN+rVV10 is usually too narrow, so it needn't be nearer the real one than the gap without."], "values": {"r²SCAN_gap_without_the_coupling_eV": 0.92, "r²SCAN_gap_with_the_coupling_eV": 0.76, "valence_top_at": "Γ", "conduction_bottom_at": "near k = (0.3, 0, 1)", "valence_split_off_energy_eV": 0.64, "valence_spin_splitting_meV": 0, "valence_spin_splitting_coefficient_α_eV_Å": 0, "conduction_spin_splitting_meV": 0, "conduction_spin_splitting_coefficient_α_eV_Å": 0}, "structure": {"cell": {"a": 3.96, "b": 5.354, "c": 12.523}, "sites": [["Sc", "4i", 0, 0, 0.1687], ["Te", "2b", 0, 0.5, 0.5], ["Se", "4j", 0.5, 0, 0.3143]], "relaxed_in": "r²SCAN+rVV10", "starting_structure": "a calculated one, made by putting other elements into a structure from the Materials Project or the Crystallography Open Database and relaxing it with the learned potential PET-OMat"}, "ground_state": {"method": "r²SCAN+rVV10", "program": "dft", "energy_above_hull_meV_per_atom": 33, "magnetic_order": "none"}, "notes_on_the_results": {"notes": ["Without the coupling, the valence edge at Γ has three levels within 275 meV. With it, the second pair of levels there lies 203 meV lower than the first, and the third 773 meV lower. That fits one threefold level which the crystal field has split, with a split-off energy of 641 meV, though the levels' orbitals weren't examined.", "Without the coupling, the conduction edge isn't a threefold level that lies clear of the other bands, so it gets no split-off energy."]}, "run_times": {"this_property": ["r²SCAN single point, 2 runs (5 atoms): 3 s (72 k-points) and 6 s (320 k-points) on 4 vCPUs.", "r²SCAN single point with band energies, 2 runs (5 atoms, 72 k-points): 12 s (bands at 28 k-points) and 19 s (bands at 78 k-points) on 4 vCPUs (AMD EPYC 7R43).", "r²SCAN+SOC single point with band energies (5 atoms, 72 k-points, with a search for the band edges): 32 s on 16 vCPUs (AMD EPYC).", "Together these used 11 vCPU-minutes."]}}